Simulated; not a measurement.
{"series": "HCl* → Cl* + H* on θ-CuAl₂(001)", "what_changes": "the layer that covers the face", "about": "These values are gathered from the members' own records, and the series may have further members that aren't given here. A pair of members is compared in the methods that have both. The methods disagree on it if two put it in opposite orders, each by more than any stated margin, and it's otherwise too close to tell if one is within that margin. Signs are counted likewise. A percentage is null where the mean size is within the margin. Agreement between methods doesn't show that they're right.", "quantities": [{"quantity": "the top above the free molecule, in eV", "methods_and_checks": ["Plane-wave PAW DFT. rev-vdW-DF2 made the structures and vibrations, from starts that learned potentials proposed, and r²SCAN+rVV10, optB88-vdW and RPBE are single points on those structures. optB88-vdW is close kin to rev-vdW-DF2, so their agreement shows little. RPBE has no dispersion, so it binds large fragments too weakly, to the slab and to each other. A star marks what is adsorbed. Energies are electronic, with no zero-point energy unless they say so. PET-MAD ran with D3 dispersion. A covered cell keeps its whole layer, and no barrier to getting through that is counted. Against 15 barriers of small molecules on Ru, Rh, Ir and NiAl, derived from measurements (three are those of functionals that match molecular beams, one of them RPBE), the mean absolute error was 0.41 eV (46% of the mean size) in rev-vdW-DF2, 0.50 (55%) in r²SCAN+rVV10, 0.35 (39%) in optB88-vdW and 0.16 (18%) in RPBE. On average rev-vdW-DF2 put the 7 from the gas 0.56 eV (77%) too low, the 5 splittings on the surface 0.29 eV (31%) too low and the 3 recombinations 0.28 eV (22%) too high. In rev-vdW-DF2, 29 differences between them of over 0.2 eV (0.87 on average) were 58% off, and 86% had the right sign. So rev-vdW-DF2 missed our pass mark (0.2 eV and 25%, with differences under 50% off and 85% right in sign). RPBE met it. Trends between faces are barely tested. No measured case had a halogen, a precursor or a large ligand, or was on Mo or a silicide. That check is of clean faces. Among spectators only two values were checked, water's binding among O on Ru and CO's barrier to burning among O on Rh (with 0.44 of a layer, against the measured 0.5), and the mean absolute error was 0.18 eV (20% of the mean size) in rev-vdW-DF2, 0.33 (37%) in r²SCAN+rVV10, 0.18 (21%) in optB88-vdW and 0.27 (30%) in RPBE. These are too few for a pass."], "members": [{"member": "none", "rev-vdW-DF2": -0.17, "r²SCAN+rVV10": -0.18, "optB88-vdW": -0.18, "RPBE": 0.1}, {"member": "Cl*, 8 in the cell, or 5.5 a nm²", "note": "Its own record lists doubts.", "rev-vdW-DF2": 0.0, "r²SCAN+rVV10": 0.19, "optB88-vdW": -0.04, "RPBE": 0.55}, {"member": "Cl*, 14 in the cell, or 9.6 a nm²", "note": "Its own record lists doubts. ", "rev-vdW-DF2": 0.26, "r²SCAN+rVV10": 0.15, "optB88-vdW": 0.12, "RPBE": 0.96}], "agreement": {"margin": 0.05, "all methods but RPBE": {"on_each_member's_sign": {"agree": 2, "disagree": 0, "too_close_to_tell": 1}, "on_each_pair's_order": {"agree": 2, "disagree": 0, "too_close_to_tell": 1}}, "all methods": {"on_each_member's_sign": {"agree": 1, "disagree": 1, "too_close_to_tell": 1}, "on_each_pair's_order": {"agree": 2, "disagree": 0, "too_close_to_tell": 1}}, "r²SCAN+rVV10 against rev-vdW-DF2": {"on_each_member's_sign": {"agree": 2, "disagree": 0, "too_close_to_tell": 1}, "on_each_pair's_order": {"agree": 2, "disagree": 0, "too_close_to_tell": 1}, "mean_difference": 0.0233, "mean_absolute_difference_as_percent_of_the_mean_size": 72.1, "mean_absolute_difference_in_changes_between_members_as_percent_of_their_mean_size": 69.8}, "optB88-vdW against rev-vdW-DF2": {"on_each_member's_sign": {"agree": 2, "disagree": 0, "too_close_to_tell": 1}, "on_each_pair's_order": {"agree": 3, "disagree": 0}, "mean_difference": -0.0633, "mean_absolute_difference_as_percent_of_the_mean_size": 44.2, "mean_absolute_difference_in_changes_between_members_as_percent_of_their_mean_size": 30.2}, "RPBE against rev-vdW-DF2": {"on_each_member's_sign": {"agree": 1, "disagree": 1, "too_close_to_tell": 1}, "on_each_pair's_order": {"agree": 3, "disagree": 0}, "mean_difference": 0.507, "mean_absolute_difference_as_percent_of_the_mean_size": 353.5, "mean_absolute_difference_in_changes_between_members_as_percent_of_their_mean_size": 100.0}}}]}